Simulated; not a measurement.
{"case": "P in place of Ge at the interface of Y₃Ge₅(0001) on Ge(111)", "method": "The results below are calculated by density functional theory, and not measured. Each follows the name of its functional. The learned potential PET-MAD relaxed 243 starting structures. From its lowest, undistorted sites and displacements of the best, r²SCAN in our DFT code (PAW, 500 eV, Gaussian smearing of 0.1 eV) relaxed 26 to 0.02 eV/Å on a shifted 3×2 k-mesh, and gave the listed sites' values on 6×4. The slab has a dipole correction. Its two ends are held, at the distance that PET-MAD's relaxation or else the clean cell gave, unless r²SCAN's stress across it was over 0.3 GPa and so reset that. HSE06, also in our DFT code, ran on the whole cell at r²SCAN's structures. Its value is its difference from r²SCAN on 2×1, added to r²SCAN's. Taking that on 2×1 with another shift instead moves the energies and shifts that are given by up to 0.08 eV. For 4 of HSE06's sites our DFT code warned that a state with a gap or unpaired electrons might lie lower, which wasn't pursued. Band edges are the bulk crystal's in the same functional, placed in the cell by the potential at its atoms. A site has spin only where a moment is given. Nothing has spin–orbit coupling.", "check_against_measurements": "This method failed its check against measurements: r²SCAN missed 14 segregation and partition energies at silicides and germanides by 0.46 eV (root mean square), against 0.28 eV for guessing zero, though nearly all of those rest on one study each and about half weren't at equilibrium. Its shifts at the lowest site missed 22 measured changes in the effective barrier, mostly at unknown densities of dopant, by 0.26 eV, against 0.29 eV for guessing no change, and had the right sign for only 11 of the 15 that were 0.1 eV or more. No measurement tested the segregation energy from the semiconductor's interior, which site is lowest, the barriers themselves, or any value in HSE06 or at the lower density.", "numerical_checks": "In 24 cases at contacts, r²SCAN single points in VASP came within 0.08 eV of our DFT code's for one segregation energy each and any shift, and a finer k-mesh moved those by up to 0.04 eV. A longer search found no lower site for that energy but for a form of Se in Si that only a dense sheet can take. A slab thinner by a fifth moved four dopants' energies at one contact by up to 0.07 eV from the semiconductor's interior and 0.13 eV from the metal's.", "limits": "This is one ordered interface at 0 K, with one dopant atom in each cell. It has no steps, dislocations, vacancies, clusters or second phases, which can dominate a real sample, and nothing tests whether so much of the dopant would dissolve.", "interface": "Calculated figures here are r²SCAN's, unless another method is named. Y₃Ge₅ (AlB₂ type with ordered vacancies, space group P-62m, with a = 6.90 and c = 4.17 Å before straining) is laid with its (0001) face on Ge(111), and its [−1 0 1 0] direction along the semiconductor's [1 0 −1]. The semiconductor has r²SCAN's own lattice, and the contact is strained to fit it, by +0.8% both along that direction and across it. This orientation was picked because it fits a small cell, and needn't be the one in which a real film grows. The Ge ends in a plane of 6 Ge. The next plane has 6 Y, and the one over it 10 Ge. The bonds from the semiconductor to the contact, up to 1.2 times the sum of the covalent radii, are 24 Ge–Y of 3.06 to 3.13 Å. The slab has 30 Å of the semiconductor under 14 Å of the contact. The contact's far face is held on the strained crystal's sites, and is bare. Hydrogen closes every bond of the semiconductor's far face. In r²SCAN the Fermi level lies in or close to the conduction band, so carriers bend the bands, by 0.07 eV between a depth of 8 Å and where the barrier is read. The learned potential PET-MAD searched over where each crystal ends and how the two lie, with single atoms of Y and Ge added or removed, and r²SCAN relaxed 10 of its lowest structures. The lowest of those was taken. Short anneals with that potential then found no lower arrangement of the same atoms. The search may have missed a lower structure, and kept only abrupt ones, so any mixing or further reaction of the two crystals is left out. The structure wasn't compared with a measured one.", "definitions": "The segregation energy is that of the cell with P on the lowest site found at the interface, less that with it on the lowest found in one side's interior, both in place of Ge. It is negative where the dopant prefers the interface, which reaches from about 4.7 Å under the boundary to 4.1 Å over it. The boundary is the height at which Ge, below, meets Y₃Ge₅. The energies in sites count from that lowest site at the interface. Every cell is neutral and has one dopant, so in an interior too the dopants form a sheet. Its carriers can pass to the other side, 1 to 2 nm away, so that reference isn't a bulk crystal's at a set Fermi level. The shift is the doped cell's barrier for electrons less the clean cell's, from the electrostatic potential at the deep atoms of each side, so that it includes any band bending in the first 1 to 2 nm. The barrier for holes changes by as much the other way. A barrier lies between the Fermi level and a band edge of bulk Ge, and is negative where the Fermi level is in that band. P was also tried in place of Y or as an interstitial, with DFT only where the potential put that near the lowest. Sites that replace different atoms are compared at the chemical potentials that the crystals Ge and Y₃Ge₅ set.", "warnings": ["HSE06 had a coarse k-mesh here, on which other contacts' shifts were up to about 0.1 eV off.", "There is no value at a lower density, so how far the results are from a lone dopant's is untested.", "Some of these results are doubtful; see the notes after them."], "dopant_density_in_1e14_per_cm2": 1.2, "segregation_energy_eV": {"from the interior of Ge": {"r2SCAN": -0.58, "HSE06": -0.6}, "from the interior of Y₃Ge₅": {"r2SCAN": 0.48, "HSE06": 0.48}}, "electron_barrier_shift_eV": {"r2SCAN": -0.05, "HSE06": -0.07}, "lowest_site_at_the_interface": {"relaxed_in": "r2SCAN", "place": "the first atomic layer of Ge", "sort": "in place of Ge", "height_over_the_boundary_A": -1.0, "neighbours": "3 Ge at 2.47 to 2.57 Å and 3 Y at 3.03 to 3.07 Å", "replaces_atom": 106}, "partition_energy_eV": {"inside Y₃Ge₅ less inside Ge": {"r2SCAN": -1.06, "HSE06": -1.09}}, "barriers_eV": {"r2SCAN": {"clean": {"for electrons": -0.07, "for holes": 0.43}, "doped": {"for electrons": -0.12, "for holes": 0.48}}, "HSE06": {"clean": {"for electrons": 0.11, "for holes": 0.64}, "doped": {"for electrons": 0.04, "for holes": 0.71}}}, "sites": [{"relaxed_in": "r2SCAN", "place": "the interior of Ge", "sort": "in place of Ge", "height_over_the_boundary_A": -15.1, "neighbours": "4 Ge at 2.43 Å", "replaces_atom": 47, "counts_as_the_interface": false, "energy_eV": {"r2SCAN": 0.58, "HSE06": 0.6}, "raises_the_upper_ends_levels_against_the_lowers_by_eV": {"r2SCAN": 0.21}}, {"relaxed_in": "r2SCAN", "place": "the sixth atomic layer of Ge", "sort": "in place of Ge", "height_over_the_boundary_A": -8.6, "neighbours": "4 Ge at 2.43 Å", "replaces_atom": 51, "counts_as_the_interface": false, "energy_eV": {"r2SCAN": 0.52}, "raises_the_upper_ends_levels_against_the_lowers_by_eV": {"r2SCAN": 0.15}}, {"relaxed_in": "r2SCAN", "place": "the third atomic layer of Ge", "sort": "in place of Ge", "height_over_the_boundary_A": -4.5, "neighbours": "4 Ge at 2.41 to 2.45 Å", "replaces_atom": 104, "counts_as_the_interface": true, "energy_eV": {"r2SCAN": 0.45, "HSE06": 0.42}, "electron_barrier_shift_eV": {"r2SCAN": -0.11, "HSE06": -0.16}}, {"relaxed_in": "r2SCAN", "place": "the second atomic layer of Ge", "sort": "in place of Ge", "height_over_the_boundary_A": -2.0, "neighbours": "4 Ge at 2.41 to 2.49 Å and 1 Y at 3.11 Å", "replaces_atom": 109, "counts_as_the_interface": true, "energy_eV": {"r2SCAN": 0.36}, "electron_barrier_shift_eV": {"r2SCAN": -0.07}}, {"relaxed_in": "r2SCAN", "place": "the first atomic layer of Ge", "sort": "in place of Ge", "height_over_the_boundary_A": -1.0, "neighbours": "3 Ge at 2.47 to 2.57 Å and 3 Y at 3.03 to 3.07 Å", "replaces_atom": 106, "counts_as_the_interface": true, "energy_eV": {"r2SCAN": 0.0, "HSE06": 0.0}, "electron_barrier_shift_eV": {"r2SCAN": -0.05, "HSE06": -0.07}}, {"relaxed_in": "r2SCAN", "place": "the interior of Y₃Ge₅", "sort": "in place of Ge", "height_over_the_boundary_A": 7.2, "neighbours": "2 Ge at 2.49 to 2.51 Å and 6 Y at 3.02 to 3.11 Å", "replaces_atom": 151, "moved_off_that_site_A": 0.4, "counts_as_the_interface": false, "energy_eV": {"r2SCAN": -0.48, "HSE06": -0.48}}], "change_in_an_electrons_potential_energy": {"about": "In r²SCAN, with the dopant on that lowest site: the median over the other atoms in slices of 4 Å, against the deep atoms of Ge.", "height_over_the_boundary_A": [-30, -25, -21, -18, -15, -10, -6, -2, 2, 6, 11, 15], "eV": [0.0, 0.0, 0.0, 0.0, -0.01, -0.01, -0.03, -0.01, 0.05, 0.05, 0.05, 0.05]}, "structures": {"about": "Cartesian positions in Å, both relaxed in r²SCAN. The doped one has the lowest site at the interface, and began from PET-MAD's relaxed structure. Atoms count from 1.", "cell": [[0.0, 6.9508, 0.0], [-12.0391, 0.0, 0.0], [0.0, 0.0, 61.5043]], "boundary_z": 39.49, "held_atoms": [1, 2, 7, 8, 13, 14, 19, 20, 25, 26, 31, 32, 37, 38, 39, 40, 41, 42, 162, 163, 164, 165, 166, 167, 168, 169, 183, 184, 185, 186, 187, 188, 189, 190], "clean": ["Ge -2.019 3.487 8.042", "Ge -0.012 4.645 8.822", "Ge -0.011 4.647 11.269", "Ge -10.044 5.804 12.087", "Ge -10.043 5.805 14.542", "Ge -8.036 0.012 15.361", "Ge -4.025 0.011 8.042", "Ge -2.019 1.170 8.822", "Ge -2.018 1.171 11.269", "Ge -0.011 2.329 12.088", "Ge -0.011 2.330 14.542", "Ge -10.043 3.487 15.361", "Ge -10.045 3.486 8.041", "Ge -8.038 4.645 8.821", "Ge -8.037 4.647 11.268", "Ge -6.031 5.804 12.087", "Ge -6.030 5.805 14.542", "Ge -4.023 0.012 15.361", "Ge -0.012 0.011 8.042", "Ge -10.045 1.170 8.822", "Ge -10.044 1.171 11.269", "Ge -8.037 2.329 12.087", "Ge -8.037 2.330 14.542", "Ge -6.030 3.487 15.361", "Ge -6.032 3.486 8.041", "Ge -4.025 4.645 8.822", "Ge -4.024 4.647 11.269", "Ge -2.018 5.804 12.087", "Ge -2.017 5.805 14.542", "Ge -0.010 0.012 15.361", "Ge -8.038 0.011 8.042", "Ge -6.032 1.170 8.822", "Ge -6.031 1.171 11.269", "Ge -4.024 2.329 12.087", "Ge -4.024 2.330 14.542", "Ge -2.017 3.487 15.361", "H -2.018 3.486 6.501", "H -4.025 0.011 6.501", "H -10.046 3.486 6.500", "H -0.013 0.011 6.501", "H -6.032 3.487 6.500", "H -8.039 0.012 6.500", "Ge -8.036 0.013 17.817", "Ge -6.029 1.171 18.636", "Ge -6.028 1.172 21.093", "Ge -4.022 2.329 21.912", "Ge -4.021 2.330 24.369", "Ge -2.014 3.488 25.188", "Ge -2.014 3.489 27.646", "Ge -0.007 4.646 28.465", "Ge -0.006 4.646 30.922", "Ge -10.038 5.805 31.739", "Ge -10.042 3.489 17.817", "Ge -8.036 4.646 18.636", "Ge -8.035 4.647 21.093", "Ge -6.028 5.805 21.912", "Ge -6.027 5.806 24.369", "Ge -4.021 0.013 25.188", "Ge -4.020 0.013 27.646", "Ge -2.013 1.171 28.465", "Ge -2.012 1.171 30.922", "Ge -0.006 2.329 31.743", "Ge -4.023 0.013 17.817", "Ge -2.016 1.171 18.636", "Ge -2.015 1.172 21.093", "Ge -0.009 2.329 21.912", "Ge -0.008 2.330 24.369", "Ge -10.040 3.488 25.188", "Ge -10.039 3.489 27.646", "Ge -8.032 4.646 28.465", "Ge -8.031 4.646 30.922", "Ge -6.026 5.805 31.743", "Ge -6.029 3.489 17.817", "Ge -4.023 4.646 18.636", "Ge -4.022 4.647 21.093", "Ge -2.015 5.805 21.912", "Ge -2.014 5.806 24.369", "Ge -0.007 0.012 25.189", "Ge -0.006 0.013 27.646", "Ge -10.039 1.171 28.466", "Ge -10.038 1.173 30.923", "Ge -8.031 2.329 31.743", "Ge -0.010 0.013 17.817", "Ge -10.042 1.171 18.636", "Ge -10.041 1.172 21.093", "Ge -8.035 2.329 21.912", "Ge -8.034 2.330 24.369", "Ge -6.027 3.488 25.188", "Ge -6.026 3.489 27.646", "Ge -4.020 4.647 28.466", "Ge -4.019 4.648 30.923", "Ge -2.011 5.805 31.743", "Ge -2.016 3.489 17.817", "Ge -0.009 4.646 18.636", "Ge -0.009 4.647 21.093", "Ge -10.041 5.805 21.912", "Ge -10.040 5.806 24.369", "Ge -8.034 0.012 25.188", "Ge -8.033 0.013 27.646", "Ge -6.027 1.171 28.465", "Ge -6.026 1.171 30.922", "Ge -4.019 2.329 31.739", "Ge -10.037 5.803 34.195", "Ge -8.034 0.009 35.009", "Ge -8.034 0.021 37.454", "Ge -6.016 1.178 38.445", "Ge -0.005 2.328 34.203", "Ge -10.037 3.488 35.007", "Ge -10.036 3.494 37.451", "Ge -8.037 4.654 38.445", "Ge -6.025 5.803 34.203", "Ge -4.018 0.012 35.007", "Ge -4.017 0.019 37.451", "Ge -2.018 1.178 38.445", "Ge -8.030 2.328 34.203", "Ge -6.021 3.484 35.009", "Ge -6.019 3.496 37.454", "Ge -4.017 4.651 38.461", "Ge -2.011 5.803 34.203", "Ge -0.001 0.009 35.009", "Ge 0.001 0.021 37.454", "Ge -10.036 1.176 38.461", "Ge -4.018 2.328 34.195", "Ge -2.015 3.484 35.009", "Ge -2.014 3.496 37.454", "Ge -12.035 4.654 38.445", "Y -0.079 0.031 40.524", "Y -10.035 3.431 40.527", "Ge -5.621 1.409 42.595", "Ge -2.410 1.409 42.595", "Ge -10.035 0.550 42.582", "Ge -12.002 2.297 42.483", "Ge -8.068 2.297 42.483", "Y -7.878 0.076 44.629", "Y -0.152 0.076 44.629", "Y -10.034 3.343 44.628", "Y -1.933 3.506 40.523", "Y -6.098 3.506 40.523", "Y -4.016 6.907 40.527", "Ge -11.640 4.885 42.595", "Ge -8.430 4.885 42.595", "Ge -4.015 4.024 42.582", "Ge -5.982 5.772 42.483", "Ge -2.049 5.772 42.483", "Y -1.859 3.551 44.629", "Y -6.171 3.551 44.629", "Y -4.015 6.819 44.628", "Y -7.953 0.031 40.524", "Ge -5.645 1.412 46.711", "Ge -2.384 1.412 46.710", "Ge -10.034 0.480 46.712", "Ge -11.990 2.281 46.697", "Ge -8.077 2.281 46.696", "Y -7.895 0.074 48.783", "Y -0.132 0.074 48.783", "Y -10.033 3.360 48.779", "Ge -5.605 1.419 50.866", "Ge -2.421 1.419 50.866", "Ge -10.033 0.635 50.870", "Ge -12.027 2.309 50.878", "Ge -8.039 2.309 50.878", "Y -7.884 0.087 52.929", "Y -0.142 0.087 52.929", "Y -10.032 3.316 52.929", "Ge -5.566 1.425 55.004", "Ge -2.459 1.425 55.004", "Ge -10.032 0.640 55.004", "Ge 0.000 2.321 55.004", "Ge -8.026 2.321 55.004", "Ge -11.664 4.888 46.710", "Ge -8.403 4.888 46.710", "Ge -4.014 3.955 46.712", "Ge -5.971 5.756 46.697", "Ge -2.058 5.756 46.697", "Y -1.876 3.549 48.783", "Y -6.152 3.549 48.783", "Y -4.014 6.836 48.779", "Ge -11.625 4.894 50.866", "Ge -8.441 4.894 50.866", "Ge -4.013 4.111 50.870", "Ge -6.007 5.784 50.878", "Ge -2.019 5.784 50.878", "Y -1.864 3.562 52.929", "Y -6.161 3.562 52.929", "Y -4.013 6.791 52.929", "Ge -11.586 4.900 55.004", "Ge -8.479 4.900 55.004", "Ge -4.013 4.115 55.004", "Ge -6.019 5.797 55.004", "Ge -2.006 5.797 55.004"], "doped": ["Ge -2.019 3.487 8.010", "Ge -0.012 4.645 8.790", "Ge -0.011 4.647 11.239", "Ge -10.043 5.805 12.060", "Ge -10.043 5.806 14.517", "Ge -8.036 0.013 15.338", "Ge -4.025 0.011 8.010", "Ge -2.019 1.170 8.790", "Ge -2.018 1.172 11.239", "Ge -0.011 2.329 12.060", "Ge -0.010 2.330 14.517", "Ge -10.043 3.488 15.338", "Ge -10.045 3.486 8.009", "Ge -8.038 4.645 8.789", "Ge -8.037 4.647 11.238", "Ge -6.031 5.805 12.060", "Ge -6.030 5.806 14.517", "Ge -4.023 0.013 15.338", "Ge -0.012 0.011 8.010", "Ge -10.045 1.170 8.790", "Ge -10.044 1.172 11.239", "Ge -8.037 2.329 12.060", "Ge -8.036 2.330 14.516", "Ge -6.030 3.488 15.338", "Ge -6.032 3.486 8.009", "Ge -4.025 4.645 8.790", "Ge -4.024 4.647 11.239", "Ge -2.018 5.805 12.060", "Ge -2.017 5.806 14.517", "Ge -0.010 0.013 15.338", "Ge -8.038 0.011 8.009", "Ge -6.032 1.170 8.789", "Ge -6.031 1.172 11.238", "Ge -4.024 2.329 12.060", "Ge -4.023 2.330 14.517", "Ge -2.017 3.488 15.338", "H -2.018 3.486 6.469", "H -4.025 0.011 6.469", "H -10.046 3.486 6.468", "H -0.013 0.011 6.469", "H -6.032 3.487 6.468", "H -8.039 0.012 6.468", "Ge -8.036 0.014 17.796", "Ge -6.029 1.172 18.618", "Ge -6.028 1.173 21.078", "Ge -4.022 2.331 21.899", "Ge -4.021 2.332 24.359", "Ge -2.014 3.490 25.180", "Ge -2.013 3.491 27.641", "Ge -0.008 4.651 28.467", "Ge -0.007 4.653 30.931", "Ge -10.035 5.810 31.749", "Ge -10.042 3.489 17.796", "Ge -8.035 4.647 18.617", "Ge -8.035 4.648 21.076", "Ge -6.028 5.805 21.899", "Ge -6.028 5.806 24.358", "Ge -4.021 0.014 25.178", "Ge -4.020 0.014 27.636", "Ge -2.013 1.171 28.458", "Ge -2.011 1.172 30.916", "Ge -0.007 2.332 31.741", "Ge -4.023 0.014 17.797", "Ge -2.016 1.172 18.618", "Ge -2.015 1.173 21.077", "Ge -0.009 2.331 21.899", "Ge -0.008 2.332 24.358", "Ge -10.042 3.490 25.181", "Ge -10.042 3.491 27.642", "Ge -8.034 4.647 28.460", "Ge -8.035 4.646 30.920", "Ge -6.027 5.798 31.745", "Ge -6.029 3.489 17.796", "Ge -4.023 4.647 18.618", "Ge -4.022 4.648 21.077", "Ge -2.015 5.806 21.898", "Ge -2.015 5.807 24.357", "Ge -0.008 0.013 25.177", "Ge -0.007 0.014 27.636", "Ge -10.041 1.172 28.459", "Ge -10.041 1.172 30.918", "Ge -8.033 2.327 31.736", "Ge -0.009 0.014 17.797", "Ge -10.042 1.172 18.618", "Ge -10.041 1.173 21.078", "Ge -8.035 2.331 21.900", "Ge -8.035 2.332 24.359", "Ge -6.027 3.489 25.181", "Ge -6.027 3.488 27.641", "Ge -4.020 4.649 28.460", "Ge -4.018 4.649 30.920", "Ge -2.018 5.811 31.752", "Ge -2.016 3.489 17.796", "Ge -0.009 4.647 18.617", "Ge -0.009 4.648 21.076", "Ge -10.041 5.806 21.898", "Ge -10.041 5.806 24.357", "Ge -8.034 0.013 25.178", "Ge -8.034 0.014 27.637", "Ge -6.027 1.168 28.459", "Ge -6.027 1.166 30.920", "Ge -4.019 2.328 31.728", "Ge -10.034 5.808 34.212", "Ge -8.020 0.016 35.021", "Ge -7.995 0.023 37.481", "P -5.945 1.209 38.468", "Ge -0.005 2.333 34.200", "Ge -10.037 3.488 35.013", "Ge -10.038 3.484 37.454", "Ge -8.050 4.634 38.485", "Ge -6.028 5.791 34.209", "Ge -4.037 0.022 35.010", "Ge -4.028 0.018 37.467", "Ge -2.030 1.206 38.461", "Ge -8.037 2.326 34.194", "Ge -6.023 3.461 35.007", "Ge -6.022 3.479 37.469", "Ge -4.018 4.629 38.495", "Ge -2.015 5.811 34.217", "Ge -0.001 0.017 35.019", "Ge -0.003 0.022 37.461", "Ge -10.031 1.174 38.482", "Ge -4.014 2.331 34.183", "Ge -2.015 3.488 35.009", "Ge -2.008 3.513 37.451", "Ge -12.029 4.654 38.448", "Y -0.053 0.014 40.510", "Y -10.034 3.472 40.525", "Ge -5.652 1.386 42.594", "Ge -2.393 1.405 42.597", "Ge -10.020 0.497 42.569", "Ge -11.984 2.278 42.470", "Ge -8.082 2.285 42.464", "Y -7.872 0.073 44.622", "Y -0.150 0.077 44.621", "Y -10.031 3.351 44.621", "Y -1.955 3.490 40.525", "Y -6.053 3.456 40.504", "Y -4.029 6.965 40.509", "Ge -11.680 4.869 42.596", "Ge -8.406 4.886 42.586", "Ge -4.013 4.002 42.584", "Ge -5.973 5.750 42.458", "Ge -2.061 5.770 42.463", "Y -1.853 3.553 44.624", "Y -6.174 3.547 44.621", "Y -4.014 6.817 44.621", "Y -7.939 0.028 40.489", "Ge -5.646 1.409 46.706", "Ge -2.373 1.407 46.707", "Ge -10.032 0.474 46.706", "Ge -11.983 2.282 46.689", "Ge -8.079 2.279 46.690", "Y -7.892 0.073 48.779", "Y -0.133 0.075 48.780", "Y -10.031 3.358 48.777", "Ge -5.601 1.418 50.864", "Ge -2.427 1.421 50.864", "Ge -10.033 0.642 50.867", "Ge -12.028 2.310 50.876", "Ge -8.037 2.310 50.876", "Y -7.884 0.087 52.930", "Y -0.142 0.087 52.930", "Y -10.032 3.316 52.930", "Ge -5.566 1.425 55.004", "Ge -2.459 1.425 55.004", "Ge -10.032 0.640 55.004", "Ge 0.000 2.321 55.004", "Ge -8.026 2.321 55.004", "Ge -11.662 4.890 46.707", "Ge -8.400 4.885 46.707", "Ge -4.013 3.949 46.705", "Ge -5.968 5.754 46.691", "Ge -2.057 5.755 46.691", "Y -1.875 3.549 48.779", "Y -6.150 3.547 48.779", "Y -4.013 6.833 48.774", "Ge -11.623 4.894 50.863", "Ge -8.445 4.895 50.865", "Ge -4.011 4.111 50.868", "Ge -6.007 5.784 50.875", "Ge -2.020 5.785 50.875", "Y -1.864 3.562 52.930", "Y -6.161 3.562 52.930", "Y -4.013 6.791 52.930", "Ge -11.586 4.900 55.004", "Ge -8.479 4.900 55.004", "Ge -4.013 4.115 55.004", "Ge -6.019 5.797 55.004", "Ge -2.006 5.797 55.004"]}, "notes_on_the_results": {"warnings": ["In r²SCAN the Fermi level of the clean and doped cells lies at or past a band edge of Ge. Carriers then limit the shift, which depends on the method's gap and the slab's thickness.", "In HSE06 the Fermi level of the doped cell lies at or past a band edge of Ge. Carriers then limit the shift, which depends on the method's gap and the slab's thickness.", "In r²SCAN P lies lower inside Y₃Ge₅ than on any site that was found at the interface.", "7 of the relaxed structures had rearranged the cell in a way that also lowers the clean one, and were set aside. So the clean structure isn't the lowest of its composition."]}, "run_times": ["r²SCAN relaxation in our DFT code, 38 runs (190 to 191 atoms): 431 to 2,203 s each on 16 vCPUs (AMD EPYC).", "search of the dopant's sites with the learned potential PET-MAD (190 atoms): 822 s on 16 vCPUs (AMD EPYC).", "r²SCAN single point in our DFT code, 11 runs (2 to 190 atoms): 5 to 170 s each on 16 vCPUs (AMD EPYC).", "r²SCAN single point in our DFT code, 10 runs (190 atoms): 291 to 1,686 s each on 32 vCPUs (AMD EPYC).", "HSE06 single point in our DFT code, 10 runs (190 atoms): 207 to 371 s each on 32 vCPUs (AMD EPYC).", "r²SCAN band edges of a bulk crystal in our DFT code, 2 runs (2 atoms): 6 to 7 s each on 16 vCPUs (AMD EPYC).", "HSE06 band edges of a bulk crystal in our DFT code (2 atoms): 9 s on 16 vCPUs (AMD EPYC)."]}